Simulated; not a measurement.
{"property": "adsorption energy", "adsorbate": "PH3", "adsorbate_name": "phosphine", "adsorbate_formula": "H3P", "surface": "TiN(111), with a full layer of NH in the places of the next N", "series": ["Adsorption of the hydrides of Si, P, S and Cl on TiN(111), with a full layer of NH in the places of the next N, changing the element", "Adsorption of the hydrides of group 15 on TiN(111), with a full layer of NH in the places of the next N, changing the element", "Adsorption of the compounds MH3 on TiN(111), with a full layer of NH in the places of the next N, changing the central atom M", "Adsorption of PH3 on NHx-ended nitrides, changing the nitride", "Adsorption of PH3 on TiN(111), changing how the surface is ended"], "definition": "The energy of the slab with one adsorbate, less those of the relaxed clean slab and the free adsorbate, so that a negative one means binding. It has no zero-point, thermal or spin–orbit term.", "method": "Plane-wave PAW DFT, with a dipole correction and Gaussian smearing of 0.2 eV, extrapolated to none. r²SCAN+rVV10 relaxed the slabs at a cutoff of 570 eV with a shifted 2×2 mesh, and their energies are single points with a shifted 3×3 mesh. rev-vdW-DF2 and vdW-DF2 each relaxed the lowest structure and its references again, with no search of its own (so a looser form may be lower in it) and with the slab scaled to its own lattice, at 510 eV (570 for vdW-DF2). The free adsorbate is in a box, at Γ with 0.01 eV of smearing. The DFT code's cutoffs are the middle of a smooth edge, and its single points have its search for lower electronic states. The slab's runs have no spin.", "slab": "The slab was cut from the bulk crystal, with 7 atomic layers, of which 4 are Ti. The lowest 3 are held at the bulk's places. A held layer of O covers its back. Its cell has 48 Ti, 48 N, 12 H and 12 O, and one adsorbate on one side, which is 1.08 per nm².", "search": "The learned potential PET-MAD with D3 and another learned potential proposed poses from 208 starts and 48 further moves. DFT took a few steps in 10 trials, and went on to relax 4. The search was for the whole molecule, and didn't look for its reactions, whose products may lie much lower. Starts were put in contact, so a barrier may lie between the gas and a structure here.", "known_errors": "This sort of face wasn't checked against measurements. On others r²SCAN+rVV10 mostly bound small adsorbates too strongly, with mean errors of 23% for atoms, radicals and CO on bare metals, 31% for other molecules there and 41% on bare conducting compounds. Against the RPA on its own structures, on Cu, Ru, Mo and TiN, r²SCAN+rVV10 bound molecules more strongly by 0.42 eV on average (44%, in 38 cases), and atoms and radicals by 0.45 eV (12%, in 17). rev-vdW-DF2 did so by 21% and 13%. In 70 random cases, two searches that were at least as thorough as this one differed by over 0.05 eV in five (by up to 1.2 eV, or about 50%), and in a sixth only one of them found a minimum with the molecule whole. So a lower structure is missed in a few per cent or more. In 25 cases, 1.3 to 2 times the area moved the energy by 0.02 eV on average (1%), and 0.19 at most. On ten metallic faces two more held layers moved CO's and O's energies by 0.06 eV on average (2%), and by 0.13 at most.", "notes": ["The full, ordered layer is an idealised ending."], "adsorption_energy_eV": {"r²SCAN+rVV10": -0.21, "rev-vdW-DF2": -0.2, "vdW-DF2": -0.21}, "agreement": "The 3 functionals agree on the sign. They span 0.01 eV, or 5% of r²SCAN+rVV10's value.", "in_r²SCAN+rVV10": {"geometry": {"about": "A bond here is a distance within 0.4 Å of the sum of two covalent radii, or 0.3 Å with H.", "binding": "No atom of it is within bonding distance of the surface, and it has no ordinary hydrogen bond.", "pair_that_comes_nearest_to_a_bond_ang": {"adsorbate P to surface H": 2.83}, "height_of_its_lowest_P_over_the_outermost_N_ang": 3.29, "its_most_changed_bonds_free_and_adsorbed_ang": {"P–H": [[1.419, 1.421], [1.419, 1.42], [1.419, 1.42]]}, "largest_move_in_the_slab_but_for_H_ang": {"Ti": 0.01}, "shortest_distance_to_its_periodic_images_ang": 8.6}, "parts_of_the_energy_eV": {"straining_the_slab": 0.01, "straining_the_adsorbate": 0.0, "joining_the_two_in_those_shapes": -0.22}, "rVV10's_term_within_the_whole_eV": -0.14, "bader_charges_e": {"net_on_the_adsorbate's_atoms": 0.0}, "dipole_of_the_free_adsorbate_debye": 0.64, "work_function_clean_and_covered_eV": [2.49, 2.5], "vibrations": {"about": "Harmonic and unscaled. The slab is fixed. Modes against the surface are rough, and those under 100 cm⁻¹ aren't listed.", "free_per_cm": [2404, 2403, 2392, 1132, 1132, 1000], "adsorbed_per_cm": [2394, 2390, 2379, 1125, 1122, 994, 172, 136, 105], "change_of_zero_point_energy_on_adsorption_eV": 0.03}, "structure": {"about": "In Å, from the slab's nearest atom, with z along the outward normal.", "cell_ang": [[10.347, 0.0, 0.0], [-5.174, 8.961, 0.0], [0.0, 0.0, 27.0]], "adsorbate": ["P -0.89 -1.64 2.28", "H -1.38 -0.40 1.81", "H -0.61 -1.14 3.58", "H 0.42 -1.39 1.81"], "nearest_atoms_of_the_slab": ["H 0.00 0.00 0.00", "H -2.65 -1.59 0.00", "H -0.05 -3.10 0.00", "H 2.57 -1.55 0.01", "H -2.63 1.45 0.01", "N -0.02 -0.04 -1.01", "N -2.62 -1.54 -1.01", "N -0.02 -3.04 -1.01", "N 2.56 -1.54 -1.01", "N -2.61 1.45 -1.01"]}}, "as_the_other_functionals_relaxed_it": {"rev-vdW-DF2": {"lattice_longer_by_percent": 0.1, "distance_from_its_P_to_H_ang": 2.88}, "vdW-DF2": {"lattice_longer_by_percent": 2.5, "distance_from_its_P_to_H_ang": 2.97}}, "orbital_levels_from_the_vacuum_eV": {"about": "An empty level within 1.2 eV of the vacuum is left out.", "r²SCAN+rVV10": {"free_adsorbate": {"highest_filled": -6.95}}}, "runs_below": "They are those on the slab with its adsorbate, and any that ran out of memory. The references' had like inputs, and are left out with their warnings. The first steps were stopped after six on purpose, which the DFT code can call a failure.", "run_times": ["relaxations with a learned potential, and not DFT (124 atoms): 24 s on one shared H100.", "search for poses with the learned potential PET-MAD-S 1.6.0 and D3 (124 atoms): 1,415 s on 16 vCPUs (AMD EPYC).", "r²SCAN+rVV10 first steps from several poses in the DFT code, 3 runs (124 atoms): 443 to 812 s each on 8 vCPUs (AMD EPYC).", "r²SCAN+rVV10 relaxation, 2 runs (124 atoms): 96 to 270 s each on 8 vCPUs (AMD EPYC).", "r²SCAN+rVV10 forces at displaced structures, for vibrations, in the DFT code (124 atoms): 1,997 s on 8 vCPUs (AMD EPYC).", "r²SCAN+rVV10 single point, 3 runs (124 atoms): 360 to 715 s each on 8 vCPUs (AMD EPYC).", "rev-vdW-DF2 relaxation (124 atoms): 194 s on 8 vCPUs (AMD EPYC).", "rev-vdW-DF2 single point (124 atoms): 136 s on 8 vCPUs (AMD EPYC).", "vdW-DF2 relaxation (124 atoms): 192 s on 8 vCPUs (AMD EPYC).", "vdW-DF2 single point (124 atoms): 134 s on 8 vCPUs (AMD EPYC)."]}